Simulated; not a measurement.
{"formula": "AgScSeS", "space_group": "Cm", "property": "effective masses", "method": {"name": "r²SCAN without spin–orbit coupling or phonons, as the bare bands' conductivity masses, averaged over each edge's carriers at 300 K", "program": "The DFT code and BoltzTraP2 26.3.1", "known_error": "In our tests against HSE06 with spin–orbit coupling, r²SCAN's mean masses were 8% off for the electrons of 12 semiconductors and 13% off for the holes of nine, which were mostly too light."}, "notes": ["A carrier's mass is the harmonic mean over directions.", "The distance to the next band is the least at one k-point, among the states within 0.1 eV of the edge.", "Coordinates of k are in the reciprocal axes of the conventional cell.", "The remaining notes are on the crystal's structure and ground state.", "r²SCAN puts Cu's and Ag's filled d levels too high, so such a compound's gap is typically 0.6 to 1.1 eV too narrow, and can close."], "values": {"electron_mass_mₑ": 0.59, "electron_masses_by_direction_mₑ": {"at 16° from [10−1]": 0.43, "along b": 0.44, "at 15° from [101]": 1.8}, "electron_density_of_states_mass_mₑ": 0.72, "effective_density_of_conduction_states_at_300_K_per_cm3": 1.5e+19, "conduction_bottom_at": "zone-boundary point k = (1, 0, −0.5)", "distance_to_the_next_conduction_band_eV": 1.47, "hole_mass_mₑ": 0.37, "hole_masses_by_direction_mₑ": {"along b": 0.2, "at 4° from [101]": 0.47, "at 4° from [10−1]": 1.2}, "hole_density_of_states_mass_mₑ": 0.46, "effective_density_of_valence_states_at_300_K_per_cm3": 7.9e+18, "valence_top_at": "zone-boundary point k = (0, 0, 0.5)", "distance_to_the_next_valence_band_eV": 0.37}, "structure": {"cell": {"a": 6.68, "b": 3.797, "c": 6.596, "beta": 95.66}, "sites": [["Ag", "2a", 0, 0, 0], ["Sc", "2a", 0.0707, 0, 0.5129], ["Se", "2a", 0.7131, 0, 0.2711], ["S", "2a", 0.4201, 0, 0.7208]], "relaxed_in": "r²SCAN", "starting_structure": "a calculated one from the Alexandria database"}, "ground_state": {"method": "r²SCAN", "program": "dft", "energy_above_hull_meV_per_atom": 29, "magnetic_order": "none"}, "run_times": {"this_property": ["r²SCAN single point with band energies, 5 runs (4 atoms, 108 k-points): from 10 s (bands at 262 k-points) to 14 s (bands at 320 k-points) on 4 vCPUs (AMD EPYC), summing to 65 s.", "BoltzTraP2, band interpolation and Boltzmann transport (4 atoms, 3 bands, 690 irreducible k-points): 12 s on 4 vCPUs (AMD EPYC).", "Together these used 5.1 vCPU-minutes."]}}